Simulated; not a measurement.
{"title": "Selective deposition: binding and first reactions of H₂ [hydrogen] on W(110), with half a layer of O in threefold hollows (2×1)", "notation": "A star marks what is bound to the surface.", "series": [{"series": "Selective deposition: H₂ [hydrogen] on each surface", "what_changes": "the surface"}, {"series": "Selective deposition: each co-reactant on W(110), with half a layer of O in threefold hollows (2×1)", "what_changes": "the co-reactant"}], "method": {"slab": "The slab was cut from the bulk crystal, with 4 atomic layers. The lowest 2 are held at the bulk's places. For this record DFT relaxed all but the 32 held atoms of the slab's 72 (W₆₄O₈), in a periodic cell of 10.95 by 10.95 Å at 109° (1.13 nm²) that is 22.5 Å high.", "dft": "Plane-wave PAW DFT, with a cutoff of 540 eV (around which the plane waves fade out), a 3×3 mesh of k-points centred on Γ, Gaussian smearing of 0.2 eV and a dipole correction. Each gas is one molecule in a box, at the same cutoff. Structures were converged on r²SCAN+rVV10's own forces, to 0.03 eV/Å unless a doubt says otherwise, by our optimiser, in which a learned potential only chooses the next point. Each energy is then a single point with a search for lower electronic states, magnetic ones included. The values in optB88-vdW, rev-vdW-DF2 and RPBE are such single points on r²SCAN+rVV10's structures, and not those methods' own minima or saddles. RPBE has no dispersion term, so can put a state that dispersion binds, as it does a large adsorbed molecule, far too high.", "search_for_poses": "Poses of the whole molecule were proposed by the learned potential PET-MAD-S 1.6.0 and another learned potential, from 208 starts and by brief heating. DFT relaxed 6 of the lowest. The bound state is the lowest that stayed whole, of those and of the reactions' own starts, and a lower one may exist.", "search_for_reactions": "The sorts of reaction were chosen by rule, from the molecule's groups and the face's sites. Each was searched with the potential PET-MAD (PET-MAD-S 1.6, learned from r²SCAN without spin), with D3(BJ) added, from many docked starts at a few sites of each kind and from the lowest poses, by climbing from half-made bonds and by driving them. DFT followed the likeliest paths of the likeliest sorts, going by their tops and by how firmly their products are held. A product is its own path's, and a lower one may lie at another site. A saddle has a negative curvature in DFT, and was followed down on both sides. No barrier was searched for between the gas, the bound state and a path's own start. A lower path, or another reaction altogether, may exist.", "warnings": "The optimiser's points go through the program's interface for dynamics, which can warn of a trajectory's energy whenever the search jumps to an unrelated structure. A real change of electronic state at a given structure shows against its single point, and is then listed as a doubt.", "states": "All of these are r²SCAN+rVV10's, unless a key names another method. An atom's number is its place in the cell, and a bonded neighbour is any atom within about 1.3 times the sum of the covalent radii, which at a saddle can be a mere contact. Energies count from the surface before the step, with any arriving gas far away. An imaginary wavenumber is from DFT's curvature along a direction that the optimiser's model gave, so its size is a lower limit. Where a molecule has no bound empty level, its LUMO is a state of its box. A d band's centre is taken from 10 eV below the Fermi level to 5 eV above. The dipole is the whole cell's, and is positive where its positive end is on top. Lists of vibrations hold the other atoms still, and so can give a smaller imaginary one. Positions are those of the molecule and the atoms that hold it, with the vacuum along +z."}, "known_errors": ["This method's transition states missed our check against measurements: r²SCAN+rVV10 put 18 of 19, mostly of small molecules on silicon and metals, lower against the gas than experiments do, and was off by 0.38 eV on average (76% of their mean size, or 3.7 decades in a rate at 250 °C), and rev-vdW-DF2 by 0.30 eV (59%). A second check judged r²SCAN+rVV10's mean errors by pass marks that we fixed beforehand. Its measurements are mostly of small molecules, and its desorptions mostly of weakly bound ones, near 200 K. The 55 free-energy barriers to desorption from metals were 22% off, mostly too high, which passes, but is no better than guessing one value for all (rev-vdW-DF2 was 30% off, mostly too low, and misses). Without Au and Ag r²SCAN+rVV10's error is 32%, which would miss. The 31 on bare oxides and graphite were 18% off, which passes (rev-vdW-DF2 was 29% off, and misses). The 20 prefactors of desorption were 1.5 decades off, mostly too high, which only just passes, but is no better than guessing one value for all. The 16 free-energy barriers to a first reaction on metals were 26% off, mostly too low, which misses (rev-vdW-DF2 was 26% off, mostly too low, and misses). The 14 free-energy barriers to a layer's decomposition on metals were 51% off, mostly too high, which misses, and is no better than guessing one value for all (rev-vdW-DF2 was 50% off, and misses). The worst was four times too high, in a perfect layer that left its fragments no free site, and 3 more layers gave no value. The 10 chances that a precursor reacts at a collision were 4.2 decades off, too high in 8, which misses, and is no better than guessing one value for all (rev-vdW-DF2 was 4.0 decades off, too high in 8, and misses). About half of those references are our estimates from the dose that saturates a face, whereas the calculation is for its best site. The 12 chances that H₂ or CH₄ reacts at a collision with a metal were 1.6 decades off, too high in 12, which passes (rev-vdW-DF2 was 1.0 decades off, too high in 10, and passes). The 43 full layers' densities were 27% off, which misses. On metals the outcome was right for 42 of 43 molecules that react on heating, and 18 of 27 that leave whole, which misses. Another 5 of its slowest cases hadn't ended. No rate was checked for a precursor of Mo, Ru or Hf, on a native oxide, or for any precursor on a layer.", "In r²SCAN+rVV10, 39 bound states moved by 0.02 eV on average (1% of the binding), and by 0.2 eV at most. The tops of 34 fastest reactions moved by 0.11 eV (11% of the barrier): four were lower by 0.1 to 0.5 eV, and three were higher, the worst by 0.8 and 1.2 eV. Once a slower reaction's top fell by 0.5 eV, which made it the fastest. Both searches share their potentials and their rules for sites, so they can miss the same path.", "Outside the rates, energies are electronic ones, extrapolated to no smearing, with no zero-point, thermal or entropy terms and no spin–orbit coupling. They hold for this slab and coverage, and the slab's size wasn't varied for this case.", "The face is one ideal slab, without steps, defects or impurities other than any that its description names, and it carries one such molecule in each cell.", "These are calculated steps on ideal slabs, and no forecast of whether or where a film grows, even where the methods agree. A rule that we built on such steps called 22 of 50 published cases of selective deposition rightly (44%), where always saying “no selectivity” gets 25."], "binding": {"value": {"quantity": "adsorption energy, which is negative where it binds. With its sign turned it's the barrier to desorption, if none lies in the way of adsorption", "eV": {"r²SCAN+rVV10": -0.06, "optB88-vdW": -0.07, "rev-vdW-DF2": -0.06, "RPBE": 0.02}, "agreement": "The slab's 3 methods with dispersion agree on the sign, and span 0.01 eV, about a value near zero."}, "relaxed_poses_above_the_lowest_in_r²SCAN+rVV10_eV": "0.00 (it reacted), 0.00 (it reacted), 0.00 (it reacted), 1.03, 1.03, 1.03. These are the relaxations' own energies, before any search for a lower magnetic state.", "held_by": "no bond or hydrogen bond, going by distances", "shortest_distances_Å": {"its H to the face's W": 3.4}, "states": {"the surface alone": {"bonded_neighbours_Å": {"W53": "O65 2.05, O68 2.07, 10 W at 2.63 to 3.19", "O65": "W49 2.04, W53 2.05, W54 2.06"}, "bader_charges_e": {"W53": 0.65, "O65": -1.14}, "work_function_eV": 5.13, "d_band_centres_from_the_fermi_level_eV": {"W53": -0.48}, "dipole_e_Å": 0.0}, "the free molecule": {"bonded_neighbours_Å": {"H73": "H74 0.74"}, "bader_charges_e": {"H73": 0.0}, "homo_lumo_gap_eV": {"r²SCAN+rVV10": 10.91}}, "the bound molecule": {"bonded_neighbours_Å": {"W53": "O65 2.05, O68 2.07, 10 W at 2.63 to 3.19", "O65": "W49 2.04, W53 2.05, W54 2.07", "H73": "H74 0.74"}, "bader_charges_e": {"W53": 0.65, "O65": -1.15, "H73": 0.0, "sum over the atoms from the gas": 0.0}, "work_function_eV": 5.11, "dipole_e_Å": 0.01}}, "vibrations": {"method": "r²SCAN+rVV10, harmonic, with imaginary wavenumbers written as negative", "moving_atoms": "H2", "zero_point_energy_less_the_reactants_eV": 0.03, "wavenumbers_per_cm": [4391, 175, 130, 108, 50, 20]}, "positions_Å": "W49 3.55 5.25 12.66; W53 6.40 5.14 12.72; W54 5.49 7.72 12.72; O65 4.99 6.07 13.86; H73 6.71 5.61 16.07; H74 7.35 5.65 16.44"}, "reactions": [{"sort": "a reaction in which its H–H bond parts", "equation": "H₂ → H* + H*", "reacting_bonds": {"where_the_path's_search_began": "as in a pose that reacted while it was relaxed", "bonds_to_break": ["H73–H74"], "pairs_that_the_search_drew_together": ["H73–W61", "H74–W64"]}, "outcome": "One saddle was found on the path.", "doubts": ["Some of these results are doubtful; see the notes after them."], "values": [{"quantity": "barrier, from the bound molecule to the highest saddle", "eV": {"r²SCAN+rVV10": 0.07, "optB88-vdW": 0.13, "rev-vdW-DF2": 0.11, "RPBE": 0.23}, "agreement": "The slab's 3 methods with dispersion span 0.06 eV, about a value near zero."}, {"quantity": "energy of the highest saddle, from the reactants apart", "eV": {"r²SCAN+rVV10": 0.01, "optB88-vdW": 0.05, "rev-vdW-DF2": 0.06, "RPBE": 0.25}, "agreement": "The slab's 3 methods with dispersion agree on the sign, and span 0.05 eV."}, {"quantity": "reaction energy with all the products on the surface, from the reactants apart", "eV": {"r²SCAN+rVV10": -1.09, "optB88-vdW": -0.78, "rev-vdW-DF2": -0.88, "RPBE": -0.63}, "agreement": "The slab's 3 methods with dispersion agree on the sign, and span 0.31 eV, or 28% of r²SCAN+rVV10's value. RPBE, without dispersion, has the same sign as r²SCAN+rVV10."}], "states": [{"state": "the path's start", "is": "a minimum", "energy_eV": -0.06, "lengths_Å": {"H73–H74": 0.74, "H73–W61": 3.82, "H74–W64": 4.07}, "bonded_neighbours_Å": {"W61": "O69 2.04, O72 2.07, 10 W at 2.63 to 3.19", "W64": "O72 2.04, O71 2.07, 10 W at 2.63 to 3.19", "H73": "H74 0.74", "H74": "H73 0.74"}, "bader_charges_e": {"W61": 0.65, "W64": 0.65, "H73": 0.0, "H74": 0.0, "sum over the atoms from the gas": -0.01}, "work_function_eV": 5.09, "dipole_e_Å": 0.02}, {"state": "the saddle", "is": "a saddle", "energy_eV": 0.01, "lengths_Å": {"H73–H74": 0.76, "H73–W61": 3.12, "H74–W64": 3.45}, "imaginary_wavenumber_per_cm": 272, "bonded_neighbours_Å": {"W61": "O69 2.04, O72 2.06, 10 W at 2.63 to 3.20", "W64": "O72 2.04, O71 2.07, 10 W at 2.63 to 3.17", "H73": "H74 0.76", "H74": "H73 0.76"}, "bader_charges_e": {"W61": 0.66, "W64": 0.65, "H73": -0.01, "H74": 0.0, "sum over the atoms from the gas": -0.01}, "work_function_eV": 4.98, "dipole_e_Å": 0.09}, {"state": "the path's end", "is": "a minimum", "energy_eV": -1.09, "lengths_Å": {"H73–H74": 2.73, "H73–W61": 2.13, "H74–W64": 2.12}, "bonded_neighbours_Å": {"W61": "O69 2.03, O72 2.09, H73 2.13, 10 W at 2.67 to 3.21", "W64": "O72 2.03, O71 2.09, H74 2.12, 10 W at 2.66 to 3.21", "H73": "W49 1.85, W50 2.10, W61 2.13", "H74": "W52 1.86, W49 2.07, W64 2.12"}, "bader_charges_e": {"W61": 0.76, "W64": 0.76, "H73": -0.43, "H74": -0.43, "sum over the atoms from the gas": -0.85}, "work_function_eV": 5.2, "dipole_e_Å": -0.05, "other_bonds_since_the_reactants": "W49–H73, W49–H74, W50–H73 and W52–H74 formed"}], "vibrations_at_its_top": {"method": "r²SCAN+rVV10, harmonic, with imaginary wavenumbers written as negative", "moving_atoms": "H2", "zero_point_energy_less_the_reactants_eV": 0.06, "wavenumbers_per_cm": [4111, 545, 349, 223, 180, -245]}, "positions_Å": {"the saddle": "W61 0.91 5.14 12.70; W64 1.84 2.55 12.71; H73 2.88 5.21 15.12; H74 3.26 4.56 15.13", "the path's end": "W49 3.54 5.26 12.70; W50 2.63 7.84 12.67; W52 4.47 2.66 12.69; W61 0.88 5.15 12.70; W64 1.81 2.56 12.71; H73 2.38 6.12 13.85; H74 3.30 3.55 13.84"}, "notes_on_the_results": {"doubts": ["At the saddle none of the step's own bonds is clearly forming or breaking: each is either well beyond a bond's length or little changed by the unstable mode, in which H74 moves most. So it's either a very loose saddle or that of another motion on the way, such as a group's turning. Values that rest on it are this path's, and a better path may lie lower."]}}, {"sort": "scission of its H–H bond on the face's metal atoms", "equation": "H₂ → H* + H*, on the face's metal atoms", "reacting_bonds": {"where_the_path's_search_began": "over one W atom", "bonds_to_break": ["H73–H74"], "pairs_that_the_search_drew_together": ["H74–W49", "H73–W49"]}, "outcome": "One saddle was found on the path.", "values": [{"quantity": "barrier, from the bound molecule to the highest saddle", "eV": {"r²SCAN+rVV10": 0.07, "optB88-vdW": 0.13, "rev-vdW-DF2": 0.11, "RPBE": 0.23}, "agreement": "The slab's 3 methods with dispersion span 0.06 eV, about a value near zero."}, {"quantity": "energy of the highest saddle, from the reactants apart", "eV": {"r²SCAN+rVV10": 0.0, "optB88-vdW": 0.05, "rev-vdW-DF2": 0.05, "RPBE": 0.25}, "agreement": "The slab's 3 methods with dispersion span 0.05 eV."}, {"quantity": "reaction energy with all the products on the surface, from the reactants apart", "eV": {"r²SCAN+rVV10": -1.1, "optB88-vdW": -0.78, "rev-vdW-DF2": -0.89, "RPBE": -0.63}, "agreement": "The slab's 3 methods with dispersion agree on the sign, and span 0.32 eV, or 29% of r²SCAN+rVV10's value. RPBE, without dispersion, has the same sign as r²SCAN+rVV10."}], "notes": ["Where two minima follow each other on the path, the saddle between them wasn't located. They can differ in conformation or in bonding.", "In the potential, 9 of the 23 paths that were found reached the product with no saddle."], "states": [{"state": "the saddle", "is": "a saddle", "energy_eV": 0.0, "lengths_Å": {"H73–H74": 0.76, "H74–W49": 2.53, "H73–W49": 2.52}, "imaginary_wavenumber_per_cm": 266, "bonded_neighbours_Å": {"W49": "O65 2.07, 10 W at 2.63 to 3.23", "H73": "H74 0.76", "H74": "H73 0.76"}, "bader_charges_e": {"W49": 0.42, "H73": -0.01, "H74": 0.0, "sum over the atoms from the gas": -0.01}, "work_function_eV": 4.98, "dipole_e_Å": 0.08}, {"state": "the path's end", "is": "a minimum", "energy_eV": -1.1, "lengths_Å": {"H73–H74": 2.72, "H74–W49": 2.07, "H73–W49": 1.85}, "bonded_neighbours_Å": {"W49": "H73 1.85, H74 2.07, O65 2.09, 10 W at 2.66 to 3.22", "H73": "W49 1.85, W50 2.11, W61 2.12", "H74": "W52 1.86, W49 2.07, W64 2.12"}, "bader_charges_e": {"W49": 0.67, "H73": -0.42, "H74": -0.43, "sum over the atoms from the gas": -0.85}, "work_function_eV": 5.2, "dipole_e_Å": -0.05, "other_bonds_since_the_reactants": "W50–H73, W52–H74, W61–H73 and W64–H74 formed"}]}, {"sort": "scission of its H–H bond at the face's O", "equation": "H₂ → H* + H*, with one H going to the face's O", "reacting_bonds": {"where_the_path's_search_began": "with the molecule's H brought to an O atom bonded to three W, and its H to a W atom bonded to one O and ten W", "bonds_to_form": ["H74–O71"], "bonds_to_break": ["H73–H74"], "pairs_that_the_search_drew_together": ["H73–W52"]}, "outcome": "One saddle was found on the path.", "doubts": ["Some of these results are doubtful; see the notes after them."], "values": [{"quantity": "barrier, from the bound molecule to the highest saddle", "eV": {"r²SCAN+rVV10": 0.89, "optB88-vdW": 1.09, "rev-vdW-DF2": 0.98, "RPBE": 1.15}, "agreement": "The slab's 3 methods with dispersion span 0.20 eV, or 22% of r²SCAN+rVV10's value."}, {"quantity": "energy of the highest saddle, from the reactants apart", "eV": {"r²SCAN+rVV10": 0.83, "optB88-vdW": 1.01, "rev-vdW-DF2": 0.93, "RPBE": 1.17}, "agreement": "The slab's 3 methods with dispersion agree on the sign, and span 0.18 eV, or 22% of r²SCAN+rVV10's value. RPBE, without dispersion, has the same sign as r²SCAN+rVV10."}, {"quantity": "reaction energy with all the products on the surface, from the reactants apart", "eV": {"r²SCAN+rVV10": -0.19, "optB88-vdW": 0.03, "rev-vdW-DF2": -0.04, "RPBE": 0.21}, "agreement": "The slab's 3 methods with dispersion lie on both sides of zero, and span 0.22 eV, or 116% of r²SCAN+rVV10's value. RPBE, without dispersion, has the opposite sign to r²SCAN+rVV10."}], "states": [{"state": "the saddle", "is": "a saddle", "energy_eV": 0.83, "lengths_Å": {"H74–O71": 1.23, "H73–H74": 1.07, "H73–W52": 2.59}, "angles_deg": {"H73–H74–O71": 150}, "imaginary_wavenumber_per_cm": 1364, "bonded_neighbours_Å": {"W52": "O68 2.03, 10 W at 2.62 to 3.22", "O71": "H74 1.23, W63 2.08, W59 2.08, W64 2.30", "H73": "W64 1.84", "H74": "O71 1.23, W64 1.96"}, "bader_charges_e": {"W52": 0.46, "O71": -1.15, "H73": -0.33, "H74": 0.4, "sum over the atoms from the gas": 0.07}, "work_function_eV": 4.97, "dipole_e_Å": 0.09, "other_bonds_since_the_reactants": "W64–H73 and W64–H74 formed"}, {"state": "the path's end", "is": "a minimum", "energy_eV": -0.19, "lengths_Å": {"H74–O71": 0.96, "H73–H74": 2.99, "H73–W52": 1.88}, "bonded_neighbours_Å": {"W52": "H73 1.88, O68 2.06, 10 W at 2.62 to 3.21", "O71": "H74 0.96, W63 2.12, W59 2.20, W64 2.23", "H73": "W52 1.88, W64 1.90", "H74": "O71 0.96"}, "bader_charges_e": {"W52": 0.57, "O71": -1.26, "H73": -0.42, "H74": 0.63, "sum over the atoms from the gas": 0.21}, "work_function_eV": 4.64, "dipole_e_Å": 0.29, "other_bonds_since_the_reactants": "W64–H73 formed"}], "notes_on_the_results": {"doubts": ["Another proposed path, which might be lower, came to nothing in DFT. A fragment took another site first."]}}], "rates": {"about": "Rates are by transition-state theory, from each named method's energies on r²SCAN+rVV10's structures, with a value for each temperature. The spread is the range of the methods' logarithms. rev-vdW-DF2 and optB88-vdW are close kin, so their agreement shows little. Gases are ideal, with their translation, rigid rotation, symmetry number and spin. Calculated vibrations are r²SCAN+rVV10's harmonic ones, of the whole molecule and of the surface's light atoms that it engages. A small imaginary one counts as real, and any under 50 cm⁻¹ is raised to that. Estimated vibrations come from a rule of ours, which turns a gas's rigid motions into soft vibrations and is fitted to calculated ones, so their prefactors are only typical ones. On 919 calculated states, most of them outside that fit, it misses the free energy's thermal part by 12% on average (about 13-fold in a rate at 280 °C), and by far more with bulky ligands, so it's shifted to match a like calculated state where there is one. Every site is taken to cover 0.2 nm², to match the calculated one, to ignore its neighbours and to trap each molecule that strikes it while it's empty. Desorption follows from that by detailed balance. “At once” marks a constant over kT/h, about 10¹³ s⁻¹, where this theory fails and no spread is given. A reaction's rate is how fast an unreacted site is converted for good, if that were its only reaction. A product can fall back until its by-product leaves, or until a further step uses it up, which is assumed to take a second. Only the time that a site spends unreacted is counted, so a rate can exceed that step's. An H atom that splits off an arriving molecule on a metal is assumed not to return. The rate includes the wait for a molecule, so it can't exceed the collisions, and methods that all reach that limit may still differ on the barrier. Tunnelling, other conformers and a weakly bound molecule's free gliding are left out, so the spread isn't the whole error. These are single steps on an ideal face, and not rates of growth.", "celsius": [150, 250, 350, 450], "gas_pressure_Pa": 10, "log10_collisions_with_a_site_per_second": [5.3, 5.2, 5.2, 5.1], "the_whole_molecule": {"vibrations": "calculated", "entropy_of_adsorption_J_per_mol_K_at_250_C_and_1_bar": -47, "desorption": {"log10_prefactor_per_second_at_250_C": 11.5, "log10_rate_constant_per_second": {"r²SCAN+rVV10": [11.8, 11.7, 11.7, 11.6], "rev-vdW-DF2": [11.8, 11.8, 11.7, 11.7], "optB88-vdW": [11.6, 11.6, 11.6, 11.5], "spread": [0.2, 0.2, 0.1, 0.2]}}, "log10_share_of_sites_taken_if_it_did_not_react": {"r²SCAN+rVV10": [-6.5, -6.5, -6.5, -6.5], "rev-vdW-DF2": [-6.6, -6.6, -6.5, -6.5], "optB88-vdW": [-6.4, -6.4, -6.4, -6.4], "spread": [0.2, 0.2, 0.1, 0.1]}}, "reactions": [{"equation": "H₂ → H* + H*", "note": "By r²SCAN+rVV10 at 150 °C its H could return within a second, so its rate holds only if that H is carried off.", "vibrations": "calculated and estimated", "over_its_transition_state_from_the_bound_molecule": {"log10_prefactor_per_second_at_250_C": 10.4, "arrhenius_activation_energy_eV_at_250_C": {"r²SCAN+rVV10": 0.06, "rev-vdW-DF2": 0.11, "optB88-vdW": 0.12}, "log10_rate_constant_per_second": {"r²SCAN+rVV10": [9.7, 9.8, 9.9, 10.0], "rev-vdW-DF2": [9.2, 9.4, 9.6, 9.7], "optB88-vdW": [9.0, 9.3, 9.4, 9.6], "spread": [0.7, 0.5, 0.5, 0.4]}}, "log10_reverse_rate_constant_per_second": {"r²SCAN+rVV10": [0.5, 3.2, 5.0, 6.4], "rev-vdW-DF2": [2.4, 4.7, 6.3, 7.5], "optB88-vdW": [3.7, 5.8, 7.2, 8.2], "spread": [3.2, 2.6, 2.2, 1.8]}, "log10_chance_that_a_colliding_molecule_reacts_before_it_leaves": {"r²SCAN+rVV10": [-2.1, -1.9, -1.8, -1.6], "rev-vdW-DF2": [-2.7, -2.4, -2.2, -2.0], "optB88-vdW": [-2.7, -2.4, -2.1, -2.0], "spread": [0.6, 0.5, 0.4, 0.4]}, "log10_rate_per_site_per_second_if_it_were_the_only_reaction": {"r²SCAN+rVV10": [3.2, 3.3, 3.4, 3.5], "rev-vdW-DF2": [2.6, 2.8, 3.0, 3.2], "optB88-vdW": [2.6, 2.9, 3.0, 3.2], "spread": [0.6, 0.5, 0.4, 0.3]}}, {"equation": "H₂ → H* + H*, on the face's metal atoms", "note": "By r²SCAN+rVV10 at 150 °C its H could return within a second, so its rate holds only if that H is carried off.", "vibrations": "calculated", "over_its_transition_state_from_the_bound_molecule": {"log10_prefactor_per_second_at_250_C": 10.4, "log10_rate_constant_per_second": {"r²SCAN+rVV10": [9.7, 9.8, 9.9, 10.0], "rev-vdW-DF2": [9.1, 9.4, 9.5, 9.6], "optB88-vdW": [8.9, 9.2, 9.4, 9.5], "spread": [0.8, 0.6, 0.5, 0.5]}}, "log10_rate_per_site_per_second_if_it_were_the_only_reaction": {"r²SCAN+rVV10": [3.2, 3.3, 3.4, 3.5], "rev-vdW-DF2": [2.5, 2.8, 3.0, 3.1], "optB88-vdW": [2.6, 2.8, 3.0, 3.1], "spread": [0.7, 0.5, 0.4, 0.4]}}, {"equation": "H₂ → H* + H*, with one H going to the face's O", "note": "By r²SCAN+rVV10 at 150 °C its product mostly falls back, so its rate rests on the assumed further step, and would be higher if that is quicker.", "vibrations": "calculated and estimated", "over_its_transition_state_from_the_bound_molecule": {"log10_prefactor_per_second_at_250_C": 10.4, "log10_rate_constant_per_second": {"r²SCAN+rVV10": [1.1, 2.9, 4.1, 4.9], "rev-vdW-DF2": [0.0, 2.0, 3.3, 4.3], "optB88-vdW": [-1.2, 1.0, 2.5, 3.6], "spread": [2.3, 1.9, 1.6, 1.3]}}, "log10_rate_per_site_per_second_if_it_were_the_only_reaction": {"r²SCAN+rVV10": [-8.7, -9.0, -9.3, -9.5], "rev-vdW-DF2": [-10.5, -10.5, -10.5, -10.5], "optB88-vdW": [-11.2, -11.1, -11.0, -11.0], "spread": [2.5, 2.1, 1.7, 1.5]}}]}, "run_times": ["placing of the adsorbate's starts, by geometry alone: 3 s on 4 vCPUs (Intel Xeon).", "relaxations with a learned potential, and not DFT, 2 runs (74 atoms): 2 to 9 s each on one shared H100.", "anneals by molecular dynamics, and relaxations with a learned potential, and not DFT, 4 runs (74 atoms): 54 to 69 s each on one shared H100.", "search for poses with the learned potential PET-MAD-S 1.6.0 and D3 (74 atoms): 586 s on 16 vCPUs (AMD EPYC).", "r²SCAN+rVV10 relaxation, with the learned potential PET-MAD choosing the steps, 11 runs (72 to 74 atoms): 114 to 1,261 s each on 16 vCPUs (AMD EPYC, Intel Xeon).", "r²SCAN+rVV10 single point, with a search for lower electronic states, 16 runs (72 to 74 atoms): 435 to 2,190 s each on 16 vCPUs (AMD EPYC, Intel Xeon).", "r²SCAN+rVV10 relaxation of a molecule in the DFT code, with the learned potential PET-MAD choosing the steps (2 atoms): 13 s on 8 vCPUs (AMD EPYC).", "r²SCAN+rVV10 single point of a molecule in the DFT code, with a search for lower electronic states (2 atoms): 18 s on 8 vCPUs (AMD EPYC).", "search for the step's paths with the learned potential PET-MAD and D3(BJ), 2 runs (74 atoms): 1,846 to 2,351 s each on 16 vCPUs (AMD EPYC).", "r²SCAN+rVV10 search for saddles and their ends in the DFT code, with the learned potential PET-MAD choosing the steps, 3 runs (74 atoms): 1,237 to 3,228 s each on 32 vCPUs (AMD EPYC).", "rev-vdW-DF2 single point of a molecule in the DFT code, with a search for lower electronic states (2 atoms): 10 s on 8 vCPUs (AMD EPYC).", "optB88-vdW single point of a molecule in the DFT code, with a search for lower electronic states (2 atoms): 10 s on 8 vCPUs (AMD EPYC).", "RPBE single point of a molecule in the DFT code, with a search for lower electronic states (2 atoms): 6 s on 8 vCPUs (AMD EPYC).", "rev-vdW-DF2 single point, with a search for lower electronic states, 2 runs (72 to 74 atoms): 301 to 612 s each on 16 vCPUs (AMD EPYC, Intel Xeon).", "optB88-vdW single point, with a search for lower electronic states, 2 runs (72 to 74 atoms): 680 to 1,100 s each on 16 vCPUs (Intel Xeon).", "RPBE single point, with a search for lower electronic states, 2 runs (72 to 74 atoms): 307 to 798 s each on 16 vCPUs (AMD EPYC, Intel Xeon).", "rev-vdW-DF2 single points on 3 structures in the DFT code, with a search for lower electronic states, 3 runs (74 atoms): 910 to 1,678 s each on 16 vCPUs (AMD EPYC, Intel Xeon).", "optB88-vdW single points on 3 structures in the DFT code, with a search for lower electronic states, 3 runs (74 atoms): 963 to 2,501 s each on 16 vCPUs (AMD EPYC, Intel Xeon).", "RPBE single points on 3 structures in the DFT code, with a search for lower electronic states, 3 runs (74 atoms): 721 to 1,882 s each on 16 vCPUs (AMD EPYC, Intel Xeon).", "r²SCAN+rVV10 force constants by finite differences in the DFT code, 4 runs (74 atoms): 423 to 2,257 s each on 16 vCPUs (AMD EPYC, Intel Xeon).", "r²SCAN+rVV10 force constants by finite differences in the DFT code (2 atoms): 25 s on 8 vCPUs (AMD EPYC)."]}